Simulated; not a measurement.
{"formula": "Bi2S3", "space_group": "Pnma", "property": "point defect", "of": {"defect": "Zr on Bi's site", "site": ["Bi", "4c", 0.0133, 0.25, 0.1743]}, "method": {"name": "DD-RSH-CAM supercell at one k-point, with the atoms held where r²SCAN+rVV10 left them after a search in PBEsol, and corrected for its size", "program": "VASP 6.6.1, with our DFT code for the band gap and the permittivities, and pydefect 0.10.1 for the correction", "known_error": "Seventeen donors' levels were 0.19 eV from measured ones on average, but the six deeper than 0.1 eV were 0.4 off and the worst 1.7."}, "notes": ["Charges from +2 to −1 were calculated, in a supercell of 60 atoms whose images lie 11.1 Å apart. There, at one mean-value k-point, away from Γ, VASP relaxed twelve defect structures with PBEsol, and then, with r²SCAN+rVV10, the best at each charge that the defect held. A relaxation stops, often at its first step in the second functional, once it is predicted to gain under 4 meV more in the first or 8 meV in the second, and that gain is counted. One that runs out of steps may have up to 50 meV left. The size correction (after Kumagai and Oba) uses a static permittivity of 19 to 95 by axis. Of two sites it is on the one that is lowest at a charge of +1, by 0.18 eV in PBEsol. Its other charges were started only there, and on another site its levels may differ.", "The remaining notes are on the crystal's structure and ground state.", "Without spin–orbit coupling, the gap in r²SCAN+rVV10 of a compound of Pb, Bi or Po can be far wider than the real one, as it is in PbTe and Bi₂Te₃.", "With spin–orbit coupling a gap in r²SCAN+rVV10 is usually too narrow, so it needn't be nearer the real one than the gap without."], "caution": "Some of these results are doubtful; see the notes after them.", "structure": {"cell": {"a": 11.361, "b": 3.987, "c": 11.076}, "sites": [["Bi", "4c", 0.0133, 0.25, 0.1743], ["Bi", "4c", 0.3393, 0.25, 0.9672], ["S", "4c", 0.0491, 0.25, 0.6286], ["S", "4c", 0.2141, 0.25, 0.3067], ["S", "4c", 0.3784, 0.25, 0.5572]], "relaxed_in": "r²SCAN+rVV10", "starting_structure": "a measured one from the Crystallography Open Database"}, "values": {"host_band_gap_eV": 1.93, "stable_charges": [2, 1, -1], "further_charges_may_be_stable": true, "transition_levels": [{"charges": "+2/+1", "above_valence_band_eV": 0.24, "below_conduction_band_eV": 1.69}, {"charges": "+1/-1", "above_valence_band_eV": 1.91, "below_conduction_band_eV": 0.02}]}, "ground_state": {"method": "r²SCAN+rVV10", "program": "our DFT code", "energy_above_hull_meV_per_atom": 0, "magnetic_order": "none"}, "notes_on_the_results": {"notes": ["VASP then ran DD-RSH-CAM on three of the defect's structures and on the perfect cell, with the atoms held. Those are the states that were stable in r²SCAN or might become so, and the hybrid hasn't tested any other charge. The valence-band top is the perfect cell's highest level, moved by r²SCAN's step from its k-point to the true top, and the gap of 1.9 eV is DD-RSH-CAM's by our DFT code. These values leave out spin–orbit coupling, which narrows the ground state's gap by 0.47 eV. DD-RSH-CAM's share of exact exchange falls from 100% at short range to 8% at long range, which is the inverse of the crystal's electronic permittivity, and is half way between at 0.4 Å.", "As the Fermi level rises through the gap, the defect's charge goes from +2 to +1, then −1. (+2/+1) lies 0.24 eV above the valence-band top and 1.69 eV below the conduction-band bottom. (+1/−1) lies 1.91 eV above the valence-band top and 0.02 eV below the conduction-band bottom. It takes more than one electron at once, but there the charge 0 lies 0.02 eV higher by a hydrogen-like estimate, so near that a negative U isn't shown.", "Counting from the valence-band top, the study from r²SCAN+rVV10's energies, in HSE06's gap of 2.0 eV, has (+2/+1) at 0.32 eV; (+1/−1) at 1.92 eV. That puts (+2/+1) 1.66 eV and (+1/−1) 0.06 eV below HSE06's conduction-band bottom.", "At a charge of +1, it has 7 S at 2.56 to 2.91 Å, where Bi had 6 S at 2.68 to 3.04 Å. At a charge of +2, with one unpaired electron and 58% of the atoms' spin on three S, it has 7 S at 2.54 to 2.79 Å, where Bi had 6 S at 2.68 to 3.04 Å, and lies 0.4 Å off the site. At a charge of −1, it has 7 S at 2.59 to 2.85 Å, where Bi had 6 S at 2.68 to 3.04 Å, and lies 0.3 Å off the site, and one Bi atom has moved 0.9 Å off its site.", "Where Zr has a partly filled d or f shell, its levels are less sure, since its structures and spins are r²SCAN's, and a hybrid too can misplace such a shell. That near the valence-band top, and at so high a charge, (+2/+1) may not lie in the gap at all, given the error of the correction for the cell's size.", "Places off the site weren't searched at a charge of +1, and so small an ion may lie lower at one. Only the nearest neighbours are listed, so longer bonds may be left out.", "The level (+1/−1) lies so near the conduction-band bottom that the charge −1 may not be stable.", "The remaining notes are on the crystal's structure and ground state.", "Only estimates put some other structures of this formula higher, so one may still be lower. They rest partly on a stored DFT result in ABINIT's r²SCAN, shifted by a fit to the scale of our DFT code's r²SCAN+rVV10, and partly on a structure that a learned potential relaxed, and DFT didn't."]}, "run_times": {"this_property": ["Our DFT code, r²SCAN DFPT permittivity and Born charges with their ground state (20 atoms, 32 k-points, 108-point k-mesh for the density and further k-points of its own for the field's response): 3.1 min on 16 vCPUs (AMD EPYC).", "Our DFT code, RPA@r²SCAN dielectric matrix at one q-point with its ground state (20 atoms, 2 k-points, 2,093 empty bands, 100 eV screening cutoff): 86 s on 16 vCPUs (AMD EPYC).", "Our DFT code, DD-RSH-CAM single point (20 atoms, 24 k-points): 59 s on 32 vCPUs (AMD EPYC).", "Our DFT code, DD-RSH-CAM's screened stand-in single point with band energies (20 atoms, 24 k-points, bands at 5 k-points): 2.9 min on 32 vCPUs (AMD EPYC).", "Our DFT code, r²SCAN single point, 2 runs (20 atoms): 8 s (20 k-points) and 15 s (90 k-points) on 4 vCPUs (AMD EPYC).", "Our DFT code, r²SCAN single point with band energies, 3 runs (20 atoms, 20 k-points): from 5 s (bands at 22 k-points) to 7 s (bands at 44 k-points) on 16 vCPUs (AMD EPYC), summing to 19 s.", "Our DFT code, r²SCAN single point with band energies, 3 runs (20 atoms): from 9 s (20 k-points, bands at 10 k-points) to 18 s (48 k-points, bands at 4 k-points) on 4 vCPUs (AMD EPYC), summing to 36 s.", "Our DFT code, HSE06 single point with band energies (20 atoms, 24 k-points, bands at 5 k-points): 73 s on 32 vCPUs (AMD EPYC).", "Our DFT code, r²SCAN DFPT Γ-point phonons, permittivity and Born charges with their ground state (20 atoms, 32 k-points, 108-point k-mesh for the density and further k-points of its own for the field's response): 1.8 min on 16 vCPUs (AMD EPYC).", "pydefect, finite-size charge corrections, 16 runs: 2 to 4 s each on 4 vCPUs, summing to 41 s.", "Its runs, timed or not, include those on the perfect crystal, and the semilocal search for the defect's structures."]}}